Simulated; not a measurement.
{"series": "La in silicides, on a metal's site", "what_changes": "the host", "about": "These values are gathered from the members' own records, and the series may have further members that aren't given here. A pair of members is compared in the methods that have both. The methods disagree on it if two put it in opposite orders, each by more than any stated margin, and it's otherwise too close to tell if one is within that margin. Signs are counted likewise. A percentage is null where the mean size is within the margin. Agreement between methods doesn't show that they're right.", "quantities": [{"quantity": "the solution energy from the guest's element, with the replaced atom going to its own pure element, in eV", "methods_and_checks": [{"for": ["C49 TiSi₂ (Ti site)", "TiSi (Ti site)", "TiSi₂ (Ti site)", "Ti₅Si₃ (Ti site)", "CoSi₂ (Co site)", "NiSi (Ni site)", "NiSi₂ (Ni site)", "Ni₂Si (Ni site)", "Ni₃Si (Ni site)", "ZrSi₂ (Zr site)", "NbSi₂ (Nb site)", "MoSi₂ (Mo site)", "Mo₃Si (Mo site)", "CsCl-type RuSi (Ru site)", "RhSi (Rh site)", "Pd₂Si (Pd site)", "TaSi₂ (Ta site)", "WSi₂ (W site)", "IrSi (Ir site)"], "about": "Calculated in the DFT code at 0 K, at r²SCAN's structures, which began from a learned potential's search. The other methods are single points. These solution energies haven't been checked against measurements."}, {"for": ["VSi₂ (V site)", "CoSi (Co site)"], "about": "The other methods are single points. These solution energies haven't been checked against measurements."}], "members": [{"member": "C49 TiSi₂ (Ti site)", "r²SCAN": 3.5, "PBEsol": 3.35, "RPBE": 2.96, "optB86b-vdW": 3.05}, {"member": "TiSi (Ti site)", "r²SCAN": 3.41, "PBEsol": 3.18, "RPBE": 2.91, "optB86b-vdW": 3.05}, {"member": "TiSi₂ (Ti site)", "r²SCAN": 4.58, "PBEsol": 4.58, "RPBE": 4.27, "optB86b-vdW": 4.26}, {"member": "Ti₅Si₃ (Ti site)", "r²SCAN": 2.52, "PBEsol": 2.3, "RPBE": 2.21, "optB86b-vdW": 2.2}, {"member": "VSi₂ (V site)"}, {"member": "CoSi (Co site)"}, {"member": "CoSi₂ (Co site)", "r²SCAN": 4.72, "PBEsol": 5.13, "RPBE": 4.65, "optB86b-vdW": 4.92}, {"member": "NiSi (Ni site)", "r²SCAN": 4.91, "PBEsol": 4.94, "RPBE": 4.31, "optB86b-vdW": 4.55}, {"member": "NiSi₂ (Ni site)", "r²SCAN": 6.3, "PBEsol": 5.49, "RPBE": 5.02, "optB86b-vdW": 5.18}, {"member": "Ni₂Si (Ni site)", "r²SCAN": 4.64, "PBEsol": 4.4, "RPBE": 3.77, "optB86b-vdW": 3.96}, {"member": "Ni₃Si (Ni site)", "r²SCAN": 4.46, "PBEsol": 4.1, "RPBE": 3.63, "optB86b-vdW": 3.68}, {"member": "ZrSi₂ (Zr site)", "r²SCAN": 1.84, "PBEsol": 1.9, "RPBE": 1.69, "optB86b-vdW": 1.69}, {"member": "NbSi₂ (Nb site)", "r²SCAN": 4.53, "PBEsol": 4.11, "RPBE": 4.0, "optB86b-vdW": 3.86}, {"member": "MoSi₂ (Mo site)", "note": "Its own record lists a doubt.", "r²SCAN": 7.3, "PBEsol": 6.59, "RPBE": 6.4, "optB86b-vdW": 6.27}, {"member": "Mo₃Si (Mo site)", "r²SCAN": 3.96, "PBEsol": 3.6, "RPBE": 3.65, "optB86b-vdW": 3.51}, {"member": "CsCl-type RuSi (Ru site)", "r²SCAN": 6.5, "PBEsol": 5.8, "RPBE": 5.5, "optB86b-vdW": 5.4}, {"member": "RhSi (Rh site)", "r²SCAN": 3.46, "PBEsol": 3.52, "RPBE": 3.2, "optB86b-vdW": 3.12}, {"member": "Pd₂Si (Pd site)", "r²SCAN": 0.2, "PBEsol": 0.6, "RPBE": 0.09, "optB86b-vdW": 0.3}, {"member": "TaSi₂ (Ta site)", "r²SCAN": 4.45, "PBEsol": 3.93, "RPBE": 3.78, "optB86b-vdW": 3.7}, {"member": "WSi₂ (W site)", "note": "Its own record lists a doubt.", "r²SCAN": 6.61, "PBEsol": 5.79, "RPBE": 5.58, "optB86b-vdW": 5.52}, {"member": "IrSi (Ir site)", "r²SCAN": 2.84, "PBEsol": 3.08, "RPBE": 2.61, "optB86b-vdW": 2.52}]}, {"quantity": "the migration barrier of the guest and a vacancy as a pair, along the easiest direction, in eV"}, {"quantity": "the activation energy at a fixed concentration of vacancies, in eV"}, {"quantity": "the binding energy of the lowest pair of the guest and a vacancy, positive where they attract, in eV"}]}